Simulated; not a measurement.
{"fragment": "H", "formula": "H", "face": "Al₃Sc(111)", "about": "Part of a network of reactions for the thermal atomic layer deposition of Al3Sc on itself. The slab was cut from the crystal at rev-vdW-DF2's lattice (a = 4.094 Å), and is 7.3 Å thick, with its lowest 50% of atoms held and Al and Sc outermost. In rev-vdW-DF2 it had the lowest surface energy of 9 endings of 5 low-index faces that aren't polar, each in its smallest cell, at chemical potentials midway between those of the film's equilibria with its two neighbouring solids. In rev-vdW-DF2's tests of this slab with Cl, CO and an adatom, a finer k-mesh than the energies' moved an energy of adsorption by up to 0.03 eV (2.3%), a wider cell (where the site was the same) by 0.04 eV (2.8%), and more held layers by 0.11 eV (7.6%), where the percentages are of those energies' mean size.", "method": "Plane-wave PAW DFT. rev-vdW-DF2 made the structures and vibrations, from starts that learned potentials proposed, and r²SCAN+rVV10, optB88-vdW and RPBE are single points on those structures. optB88-vdW is close kin to rev-vdW-DF2, so their agreement shows little, and RPBE has no dispersion, so it binds large fragments too weakly. A star marks what is adsorbed. Each fragment is alone in its cell on a clean face, where a film that grows is crowded and rough. Energies are electronic, with no zero-point energy unless they say so. The slab is Al48Sc16, with its lowest 32 atoms held, in a cell of 1.16 nm² by 22.5 Å, with a dipole correction. Its k-mesh is 2×2 shifted for structures and 3×3 shifted for energies, which are extrapolated from a Gaussian smearing of 0.2 eV. Each energy had a search for lower electronic states. rev-vdW-DF2's also tested for a magnet, and the other methods have spin only where it found one. Free molecules and solids were relaxed in rev-vdW-DF2 too, in cells and meshes of their own, and each method has one cutoff for them and the slab. Atoms count as bonded within 1.22 times the sum of their covalent radii plus 0.1 Å, and hollows of different stacking aren't told apart. Wavenumbers are with the slab held still, so by the reduced mass the stretch of a bond to one of its atoms is too low, by up to about half where that atom is much the lighter.", "search": "The learned potential PET-MAD relaxed 32 starts, which were made by docking it at random sites. Another learned potential relaxed 48 more starts. DFT relaxed 2 of the proposed structures.", "known_errors": ["Against 9 binding energies of H, O and small molecules on Ru, Rh and Ir, derived from measurements, the mean absolute error was 0.33 eV (29% of the mean size) in rev-vdW-DF2, 0.49 (43%) in r²SCAN+rVV10, 0.33 (29%) in optB88-vdW and 0.29 (25%) in RPBE. In rev-vdW-DF2, all of them were too strong. RPBE's error is mostly that of NH₃ and two alkanes, which it binds too weakly or not at all. In rev-vdW-DF2, 7 differences between them of over 0.2 eV (0.61 on average) were 25% off, and 100% had the right sign. So rev-vdW-DF2 missed our pass mark (0.2 eV and 25%, with differences under 50% off and 85% right in sign). Trends between faces are barely tested. No measured case had a halogen, a precursor or a large ligand, or was on Mo or a compound.", "A random 75 early fragments were searched again, about three times as hard and from another seed. In rev-vdW-DF2 that found a state over 0.1 eV lower (3% of a mean formation energy) in 6 of them, by at most 0.8 eV. The larger ones among them had had about 50 to 65 starts on PET-MAD, where later ones have 112."], "formation_energy_eV": {"reaction": "0.5 H2(g) → H*", "rev-vdW-DF2": -0.43, "r²SCAN+rVV10": -0.51, "optB88-vdW": -0.43, "RPBE": -0.3, "range": "0.21 eV, 50% of their mean size (0.08 eV without RPBE)", "signs": "agree"}, "in_rev-vdW-DF2": {"bonded": "H to 2 Al and 1 Sc", "bonds_to_the_slab_Å": {"H1–Al(s)": [1.89, 1.9], "H1–Sc(s)": [2.03]}, "bader_charge_e": -0.86, "work_function_eV": {"clean": 4.43, "with_it": 4.4}, "d_band_centre_of_the_bonded_atoms_when_clean_eV": 1.95, "largest_move_of_a_slab_atom_Å": 0.09, "wavenumbers_cm-1": "649 855 1076", "poses_and_their_eV_above_it_on_the_structures_mesh": [["H to 2 Al and 1 Sc", 0.0], ["H to 2 Al and 1 Sc", 0.09]], "structure_Å": "H1 0.00 0.00 0.82; Sc(s) -1.55 -0.88 -0.16; Al(s) 1.36 -0.97 -0.06; Al(s) -0.16 1.68 -0.06"}, "run_times": ["a search for a fragment's poses with the learned potential PET-MAD (65 atoms): 67 s on 16 vCPUs (AMD EPYC).", "relaxations with a learned potential, and not DFT (65 atoms): 4 s on one shared H100.", "rev-vdW-DF2 relaxation of a slab, 3 runs (64 to 65 atoms): 17 to 42 s each on 16 vCPUs (AMD EPYC).", "rev-vdW-DF2 single point on a slab, with a search for lower electronic states, 3 runs (64 to 65 atoms): 12 to 152 s each on 16 vCPUs (AMD EPYC).", "r²SCAN+rVV10 single point on a slab, with a search for lower electronic states, 2 runs (64 to 65 atoms): 69 to 87 s each on 16 vCPUs (AMD EPYC).", "optB88-vdW single point on a slab, with a search for lower electronic states, 2 runs (64 to 65 atoms): 29 to 43 s each on 16 vCPUs (AMD EPYC).", "RPBE single point on a slab, with a search for lower electronic states, 2 runs (64 to 65 atoms): 22 to 25 s each on 16 vCPUs (AMD EPYC).", "rev-vdW-DF2 force constants of an adsorbate by finite differences in the DFT code (65 atoms): 62 s on 16 vCPUs (AMD EPYC)."]}